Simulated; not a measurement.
{"formula": "Mg3Rh2PdIn3", "space_group": "P-62m", "property": "plasma frequency and Fermi velocity", "method": {"name": "r²SCAN", "program": "The DFT code and BoltzTraP2 26.3.1", "known_error": "In our tests on 28 metals, its plasma frequencies missed the measured ones by 13% in the median and were mostly too high, most of all in the magnets Fe and FeSn, at 1.7 and 2.6 times the measured."}, "notes": ["BoltzTraP2 interpolated the bands from 693 irreducible k-points. The sums over the Fermi surface are at 300 K, without spin–orbit coupling. The plasma frequency is Drude's, unscreened. All electrons are taken to have one mean free path λ, which isn't calculated. Correlations that make electrons heavier are left out."], "values": {"plasma_frequency_eV": 4.8, "rms_fermi_velocity_1e5_m_per_s": 6.29, "resistivity_times_mean_free_path_1e-16_ohm_m2": 14.1, "lowest_plasma_frequency_eV": 3.99, "highest_plasma_frequency_eV": 5.16, "resistivity_times_mean_free_path_along_best_axis_1e-16_ohm_m2": 12.8, "resistivity_times_mean_free_path_along_worst_axis_1e-16_ohm_m2": 17.7}, "structure": {"cell": {"a": 7.597, "c": 3.183}, "sites": [["Mg", "3f", 0.2798, 0, 0], ["Rh", "2c", "1/3", "2/3", 0], ["Pd", "1b", 0, 0, 0.5], ["In", "3g", 0.6162, 0, 0.5]], "relaxed_in": "r²SCAN", "starting_structure": "a calculated one from the Alexandria database"}, "ground_state": {"method": "r²SCAN", "program": "dft", "energy_above_hull_meV_per_atom": 65, "magnetic_order": "none"}, "notes_on_the_results": {"notes": ["The plasma frequency is 5.16 eV in the ab plane and 3.99 along c, with a root mean square of 4.80. On their own k-mesh, these sums have 0.39 states per eV and atom at the Fermi level.", "The resistivity times λ is 12.8 × 10⁻¹⁶ Ω m² in the ab plane and 17.7 along c, with a harmonic mean of 14.1."]}, "run_times": {"this_property": ["r²SCAN single point with band energies, 2 runs (9 atoms, 324 k-points): 22 s (bands at 56 k-points) and 31 s (bands at 132 k-points) on 4 vCPUs (AMD EPYC).", "r²SCAN single point with band energies, 5 runs (9 atoms, 324 k-points): from 14 s (bands at 320 k-points) to 23 s (bands at 693 k-points) on 16 vCPUs (AMD EPYC), summing to 83 s.", "BoltzTraP2, band interpolation and Boltzmann transport, 4 runs (9 atoms, 5 bands): from 7 s (56 irreducible k-points) to 12 s (693 irreducible k-points) on 4 vCPUs (AMD EPYC), summing to 35 s.", "Together these used 28 vCPU-minutes."]}}